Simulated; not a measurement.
{"formula": "Nb2B", "space_group": "I4/mcm", "property": "orbital make-up of the electronic states", "method": {"name": "r²SCAN, with Löwdin's projections of the states", "program": "our DFT code", "known_error": "In our tests on 61 crystals, our DFT code and VASP agreed within 0.05 eV on a centre and 1 point on a share nine times in ten, but another choice of orbitals often changes a share by 10 to 60% of itself, and typically moves a centre by 0.1 eV, or by 0.3 for an early metal's d and 0.7 for a metal's p."}, "notes": ["Our DFT code projects the states on free atoms' orbitals, made orthogonal by Löwdin's method, and our own script averages over energy, so counts and shares are approximate.", "A shell's centre is the mean energy of the middle 80% of its filled states, over all its element's atoms, and its marks are the means around their 10% and 90% points. Its count includes its share of the bonds, so a formally empty shell has one too.", "Energies are from the Fermi level, and states are counted down to −17 eV. A shell may have gaps between its marks, so its centre is a mean and needn't be a level. Weight in a distant band can pull a mark far out, and the centre too.", "Densities of states are of both spins, and are converged to about 5%, except beside narrow peaks and in dips. Those at the Fermi level are averaged over about 0.1 eV, so beside a steep edge they take in its tail.", "The rest of the states lies in shells that aren't named, such as most elements' outer s, or in no orbital, as between the atoms. Most metals' empty p shells aren't projected on, so their neighbours' counts and shares take in part of that weight."], "values": {"filled_shells": {"Nb 4d": {"electrons_per_atom": 4.1, "centre_eV": -2.35, "lower_mark_eV": -5.3, "upper_mark_eV": -0.7}, "B 2p": {"electrons_per_atom": 2.5, "centre_eV": -2.93, "lower_mark_eV": -5.7, "upper_mark_eV": -1.3}}, "states_at_the_fermi_level_per_eV_per_atom": 0.54, "mean_states_per_eV_per_atom_in_ranges_from_the_fermi_level": {"−1.5 to 0 eV": 0.6, "−0.3 to 0 eV": 0.49, "0 to 0.3 eV": 0.55, "0 to 1.5 eV": 0.52}, "shares_at_the_fermi_level_percent": {"Nb 4d": 87, "B 2p": 6, "the rest": 8}, "states_at_the_fermi_level_per_eV_per_atom_of_its_element": {"Nb 4d": 0.71, "B 2p": 0.092}}, "structure": {"cell": {"a": 5.797, "c": 4.906}, "sites": [["Nb", "8h", 0.1671, 0.6671, 0], ["B", "4a", 0, 0, 0.25]], "relaxed_in": "r²SCAN", "starting_structure": "a calculated one from the Alexandria database"}, "ground_state": {"method": "r²SCAN", "program": "our DFT code", "energy_above_hull_meV_per_atom": 91, "magnetic_order": "none"}, "notes_on_the_results": {"notes": ["Within 1.5 eV of the Fermi level the density of states, per eV and atom and averaged over about 0.1 eV, is highest (1.20) at the lower end of that range. Within 1.5 eV of the Fermi level it is lowest (0.37) at +0.75 eV."]}, "run_times": {"this_property": ["Our DFT code, r²SCAN single point with density of states (6 atoms, 10×10×10 k-mesh, 18×18×18 k-mesh for the density of states): 14 s on 16 vCPUs (AMD EPYC)."]}}